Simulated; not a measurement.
{"formula": "SrRh2P2", "space_group": "I4/mmm", "property": "plasma frequency and Fermi velocity", "method": {"name": "r²SCAN", "program": "The DFT code and BoltzTraP2 26.3.1", "known_error": "In our tests on 28 metals, its plasma frequencies missed the measured ones by 13% in the median and were mostly too high, most of all in the magnets Fe and FeSn, at 1.7 and 2.6 times the measured."}, "notes": ["BoltzTraP2 interpolated the bands from 210 irreducible k-points. The sums over the Fermi surface are at 300 K, without spin–orbit coupling. The plasma frequency is Drude's, unscreened. All electrons are taken to have one mean free path λ, which isn't calculated. Correlations that make electrons heavier are left out.", "The remaining notes are on the crystal's structure and ground state.", "A real form can lie above another if it is made at high pressure or temperature. DFT can also misrank two forms, as r²SCAN puts rutile above anatase, and hcp Co above bcc."], "values": {"plasma_frequency_eV": 4.32, "rms_fermi_velocity_1e5_m_per_s": 4.91, "resistivity_times_mean_free_path_1e-16_ohm_m2": 13.9, "lowest_plasma_frequency_eV": 3.87, "highest_plasma_frequency_eV": 4.53, "resistivity_times_mean_free_path_along_best_axis_1e-16_ohm_m2": 12.5, "resistivity_times_mean_free_path_along_worst_axis_1e-16_ohm_m2": 17.9}, "structure": {"cell": {"a": 3.926, "c": 11.971}, "sites": [["Sr", "2a", 0, 0, 0], ["Rh", "4d", 0, 0.5, 0.25], ["P", "4e", 0, 0, 0.3574]], "relaxed_in": "r²SCAN", "starting_structure": "a calculated one from the Materials Project"}, "ground_state": {"method": "r²SCAN", "program": "dft", "energy_above_hull_meV_per_atom": 50, "magnetic_order": "none"}, "notes_on_the_results": {"notes": ["The plasma frequency is 4.53 eV in the ab plane and 3.87 along c, with a root mean square of 4.32.", "The resistivity times λ is 12.5 × 10⁻¹⁶ Ω m² in the ab plane and 17.9 along c, with a harmonic mean of 13.9.", "The remaining notes are on the crystal's structure and ground state.", "The crystal lies 50 meV per atom above another structure of this formula, one built by analogy with a form of SrIr₂P₂, in space group P3_221."]}, "run_times": {"this_property": ["r²SCAN single point with band energies, 3 runs (5 atoms, 512 k-points): from 4 s (bands at 87 k-points) to 27 s (bands at 320 k-points) on 4 vCPUs (AMD EPYC), summing to 38 s.", "BoltzTraP2, band interpolation and Boltzmann transport, 2 runs (5 atoms, 4 bands): 3 s (87 irreducible k-points) and 4 s (210 irreducible k-points) on 4 vCPUs (AMD EPYC).", "Together these used 3.0 vCPU-minutes."]}}